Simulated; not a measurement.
{"formula": "PdAsSe4", "space_group": "P2/m", "property": "electric field gradients and quadrupole couplings", "method": {"name": "r²SCAN+rVV10", "program": "dft", "known_error": "In our tests on 74 crystals, 83 quadrupole couplings of various elements lay typically 10% from the measured ones, and within 25% four times in five, though small ones can be far off."}, "notes": ["The gradients are for atoms at rest. Vzz is the tensor's principal value of largest size. A coupling is the size of eQVzz/h, for the isotope's tabulated quadrupole moment Q (Stone, IAEA, INDC(NDS)-0833, 2021). A site's number counts its element's sites in the structure's order."], "caution": "Some of these results are doubtful; see the notes after them.", "structure": {"cell": {"a": 6.233, "b": 3.616, "c": 6.227, "beta": 109.54}, "sites": [["Pd", "1a", 0, 0, 0], ["As", "1e", 0.5, 0.5, 0], ["Se", "2m", 0.2382, 0, 0.7439], ["Se", "2n", 0.2422, 0.5, 0.2457]], "relaxed_in": "r²SCAN+rVV10", "starting_structure": "a calculated one from the Alexandria database"}, "values": {"sites": {"Pd": {"Vzz_1e21_V_per_m2": null}, "As": {"Vzz_1e21_V_per_m2": 3.32, "asymmetry": 0.88, "Vzz_axis": "at 62° to its shortest bond (to Se)", "isotope": "75As", "quadrupole_coupling_size_MHz": 25.0, "highest_NQR_line_MHz": 14.0}, "Se1": {"Vzz_1e21_V_per_m2": 5.36, "asymmetry": 0.89}, "Se2": {"Vzz_1e21_V_per_m2": 4.01, "asymmetry": 0.72}}}, "ground_state": {"method": "r²SCAN+rVV10", "program": "dft", "energy_above_hull_meV_per_atom": 54, "magnetic_order": "none"}, "notes_on_the_results": {"notes": ["In 10²¹ V/m², Vzz comes out as +2.68 (asymmetry 0.91) at Pd. That isn't given as a value, since it's what is left of large parts that cancel, on which our codes have disagreed.", "By Löwdin's projections, As's p orbital along the axis of Vzz holds 0.91 electrons, and the two across it 0.96 each on average. These counts move charge from anions to cations, so they compare only between sites with like neighbours, and to about 0.03 electron. In our tests an imbalance of under 0.2 electron followed the gradient poorly.", "At Se1 and Se2, a coarser mesh of k-points may change the gradient by up to a quarter, or by 0.04 × 10²¹ V/m² where it is small.", "Where the asymmetry is near 1, Vzz's sign and axis say little."]}, "run_times": {"this_property": ["r²SCAN+rVV10 single point with electric field gradients, 2 runs (6 atoms): 20 s (1,400 k-points) and 31 s (2,880 k-points) on 16 vCPUs (Intel Xeon).", "r²SCAN+rVV10 single point (6 atoms, 686 k-points): 20 s on 16 vCPUs (Intel Xeon).", "Together these used 19 vCPU-minutes."]}}